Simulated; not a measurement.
{"property": "adsorption energy", "adsorbate": "MeSH", "adsorbate_name": "methanethiol", "adsorbate_formula": "CH4S", "surface": "bare C54-TiSi₂(001)", "series": ["Adsorption of H2S and the thiols, RSH, on bare C54-TiSi₂(001), changing the group R", "Adsorption of MeSH on bare silicides and aluminides, changing the compound"], "definition": "The energy of the slab with one adsorbate, less those of the relaxed clean slab and the free adsorbate, so that a negative one means binding. It has no zero-point, thermal or spin–orbit term.", "method": "Plane-wave PAW DFT, with a dipole correction and Gaussian smearing of 0.2 eV, extrapolated to none. r²SCAN+rVV10 relaxed the slabs at a cutoff of 570 eV with a shifted 2×2 mesh, and their energies are single points with a Γ-centred 3×3 mesh. rev-vdW-DF2, vdW-DF2, optB88-vdW and RPBE each relaxed the lowest structure and its references again, with no search of its own (so a looser form may be lower in it) and with the slab scaled to its own lattice, at 510 eV (570 for vdW-DF2 and optB88-vdW). The free adsorbate is in a box, at Γ with 0.01 eV of smearing. The DFT code's cutoffs are the middle of a smooth edge, and its single points have its search for lower electronic states. The slab's runs have no spin.", "slab": "The slab was cut from the bulk crystal, with 4 atomic layers. The lowest 2 are held at the bulk's places. Its cell has 32 Ti and 64 Si, and one adsorbate on one side, which is 0.64 per nm².", "search": "The learned potential PET-MAD with D3 and another learned potential proposed poses from 208 starts and 48 further moves. DFT took a few steps in 10 trials, and went on to relax 4. The search was for the whole molecule, and didn't look for its reactions, whose products may lie much lower. Starts were put in contact, so a barrier may lie between the gas and a structure here.", "known_errors": "This sort of face wasn't checked against measurements. On others r²SCAN+rVV10 mostly bound small adsorbates too strongly, with mean errors of 23% for atoms, radicals and CO on bare metals, 31% for other molecules there and 41% on bare conducting compounds. Against the RPA on its own structures, on Cu, Ru, Mo and TiN, r²SCAN+rVV10 bound molecules more strongly by 0.42 eV on average (44%, in 38 cases), and atoms and radicals by 0.45 eV (12%, in 17). rev-vdW-DF2 did so by 21% and 13%. In 70 random cases, two searches that were at least as thorough as this one differed by over 0.05 eV in five (by up to 1.2 eV, or about 50%), and in a sixth only one of them found a minimum with the molecule whole. So a lower structure is missed in a few per cent or more. In 25 cases, 1.3 to 2 times the area moved the energy by 0.02 eV on average (1%), and 0.19 at most. On ten metallic faces two more held layers moved CO's and O's energies by 0.06 eV on average (2%), and by 0.13 at most.", "notes": ["This four-layer slab takes a slight (2×1) distortion, which is calculated and not a measured one.", "The energies here count from a higher, metastable form."], "adsorption_energy_eV": {"r²SCAN+rVV10": -1.17, "rev-vdW-DF2": -1.14, "vdW-DF2": null, "optB88-vdW": null, "RPBE": -0.54}, "why_null": {"vdW-DF2": "The slab doesn't keep its form in that functional, where atoms of the clean one moved by up to 1.0 Å.", "optB88-vdW": "The slab doesn't keep its form in that functional, where atoms of the clean one moved by up to 1.2 Å."}, "agreement": "The 3 functionals agree on the sign. They span 0.63 eV, or 54% of r²SCAN+rVV10's value.", "log10_of_the_desorption_rate_per_s": {"about": "Only an estimate, which takes the binding energy for the barrier. Its prefactor of 1e15 per second is assumed, and could be off by two or three powers of ten. Each 0.1 eV of error in the energy is about another, and r²SCAN+rVV10 mostly binds too strongly, so the true rate is probably higher, and may lie outside the range. A reaction may come first.", "150 °C": {"r²SCAN+rVV10": 1, "range_over_the_functionals": [1, 9]}, "300 °C": {"r²SCAN+rVV10": 5, "range_over_the_functionals": [5, 10]}}, "in_r²SCAN+rVV10": {"geometry": {"about": "A bond here is a distance within 0.4 Å of the sum of two covalent radii, or 0.3 Å with H.", "binding": "Its S is bonded to 1 Ti of the surface.", "bonds_to_the_surface": {"adsorbate S (which had bonds to 1 C and 1 H) to surface Ti": {"ang": [2.57], "bond_index_ICOBI": [0.4]}}, "height_of_its_lowest_S_over_the_outermost_Si_and_Ti_ang": 2.62, "its_most_changed_bonds_free_and_adsorbed_ang": {"S–C": [[1.813, 1.822]], "S–H": [[1.342, 1.348]], "C–H": [[1.087, 1.089], [1.088, 1.089], [1.088, 1.088]]}, "angles_free_and_adsorbed_deg": {"at its bonded S": [[97.0], [96.9]]}, "largest_move_in_the_slab_but_for_H_ang": {"Ti": 0.08}, "shortest_distance_to_its_periodic_images_ang": 10.15}, "parts_of_the_energy_eV": {"straining_the_slab": 0.03, "straining_the_adsorbate": 0.01, "joining_the_two_in_those_shapes": -1.21}, "rVV10's_term_within_the_whole_eV": -0.24, "bader_charges_e": {"net_on_the_adsorbate's_atoms": -0.03, "at_its_closest_bonds_before_and_after": {"adsorbate S (which had bonds to 1 C and 1 H)": [0.02, -0.08], "surface Ti": [1.23, 1.29]}}, "dipole_of_the_free_adsorbate_debye": 1.59, "work_function_clean_and_covered_eV": [3.84, 3.44], "d_band_centre_of_the_clean_site_from_the_fermi_level_eV": {"Ti": 0.97}, "vibrations": {"about": "Harmonic and unscaled. The slab is fixed but for atoms bonded to the adsorbate (unless 6.5 or more times as heavy as their partner), so some modes are partly the slab's. The zero-point change is with all of it fixed. The adsorbed list has only modes with over 12% of their kinetic energy on the adsorbate. Modes against the surface are rough, and those under 100 cm⁻¹ aren't listed.", "free_per_cm": [3139, 3135, 3045, 2685, 1483, 1469, 1348, 1098, 976, 801, 710, 241], "adsorbed_per_cm": [3140, 3132, 3029, 2621, 1458, 1453, 1330, 1072, 968, 792, 677, 449, 281, 202, 174, 156, 127], "change_of_zero_point_energy_on_adsorption_eV": 0.04}, "structure": {"about": "In Å, from the slab's nearest atom, with z along the outward normal.", "cell_ang": [[12.547, 0.0, 0.0], [-1.763, 12.492, 0.0], [0.0, 0.0, 27.0]], "adsorbate": ["C -1.47 -0.50 3.33", "S 0.11 -0.02 2.57", "H -2.29 0.08 2.91", "H -1.61 -1.55 3.09", "H -1.41 -0.37 4.41", "H 0.02 1.30 2.83"], "nearest_atoms_of_the_slab": ["Ti 0.00 0.00 0.00", "Si -2.70 0.71 -0.10", "Si -0.85 2.72 0.01", "Si -1.66 -2.36 -0.09", "Si 1.89 1.94 -0.02", "Si 0.87 -2.45 -0.09", "Si 2.80 -0.46 -0.04", "Ti -4.33 -1.65 -0.09", "Si -5.22 0.79 -0.07", "Ti -3.59 3.14 -0.09"]}}, "as_the_other_functionals_relaxed_it": {"rev-vdW-DF2": {"lattice_longer_by_percent": 0.6, "bond_from_its_S_to_Ti_ang": 2.56}, "RPBE": {"lattice_longer_by_percent": 1.3, "bond_from_its_S_to_Ti_ang": 2.64}}, "orbital_levels_from_the_vacuum_eV": {"about": "An empty level within 1.2 eV of the vacuum is left out.", "r²SCAN+rVV10": {"free_adsorbate": {"highest_filled": -5.79}}}, "runs_below": "They are those on the slab with its adsorbate, and any that ran out of memory. The references' had like inputs, and are left out with their warnings. The first steps were stopped after six on purpose, which the DFT code can call a failure.", "run_times": ["relaxations with a learned potential, and not DFT (102 atoms): 23 s on one shared H100.", "search for poses with the learned potential PET-MAD-S 1.6.0 and D3 (102 atoms): 967 s on 16 vCPUs (AMD EPYC).", "r²SCAN+rVV10 first steps from several poses in the DFT code, 3 runs (102 atoms): 837 to 2,594 s each on 8 vCPUs (AMD EPYC, Intel Xeon).", "r²SCAN+rVV10 relaxation, 4 runs (102 atoms): 73 to 539 s each on 8 vCPUs (AMD EPYC).", "r²SCAN+rVV10 forces at displaced structures, for vibrations, in the DFT code (102 atoms): 3,366 s on 8 vCPUs (AMD EPYC).", "r²SCAN+rVV10 single point, 4 runs (102 atoms): 386 to 1,159 s each on 16 vCPUs (Intel Xeon).", "rev-vdW-DF2 relaxation (102 atoms): 590 s on 8 vCPUs (Intel Xeon).", "rev-vdW-DF2 single point (102 atoms): 84 s on 16 vCPUs (AMD EPYC).", "vdW-DF2 relaxation (102 atoms): 1,398 s on 8 vCPUs (Intel Xeon).", "vdW-DF2 single point (102 atoms): 69 s on 16 vCPUs (AMD EPYC).", "optB88-vdW relaxation (102 atoms): 2,028 s on 8 vCPUs (Intel Xeon).", "optB88-vdW single point (102 atoms): 164 s on 16 vCPUs (AMD EPYC).", "RPBE relaxation (102 atoms): 332 s on 8 vCPUs (Intel Xeon).", "RPBE single point (102 atoms): 75 s on 16 vCPUs (Intel Xeon)."]}